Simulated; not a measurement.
{"title": "A matched pair for the selective deposition of Ru: RuO₄, with no inhibitor, on oxidised Mo and on SiO₂", "precursor": "RuO₄ [ruthenium tetroxide]", "co-reactant": "H₂ [hydrogen]", "series": ["Selective deposition: RuO₄ [ruthenium tetroxide], with no inhibitor, on two surfaces. The first is each member in turn, and the second is amorphous SiO₂ with 4.1 OH per nm²", "Selective deposition: each precursor, with no inhibitor, on two surfaces. The first is amorphous MoO₃ with 4.1 OH per nm² (a model of molybdenum's native oxide), and the second is amorphous SiO₂ with 4.1 OH per nm²"], "method": "Plane-wave PAW DFT, on periodic slabs. Learned potentials quenched any glass and proposed the poses and paths, and r²SCAN+rVV10 refined the lowest, so it gives the structures, bond lengths and charges. The other functionals' energies are single points on those structures, with hybrids only where the slab has a gap. A lower pose or path may exist, and only a few sorts of first reaction were searched.", "known_errors": "Such calculations failed our test of whether they predict a measured selectivity. A kinetic rule, which we fixed beforehand, turned their energies into a call of growth on one surface, on the other, or with no selectivity. It was right for 22 of 50 published cases (44%), where always saying “no selectivity” is right for 25. Of the 25 selective cases it got 6 and had 3 backwards, and it called 9 of the other 25 selective. Where all the functionals agreed it was right for 19 of 38. On 24 further cases it got 11, as does that same guess. This tests the slabs, the energies and that rule together, and says nothing of any one energy's accuracy. The simpler comparisons of rates that are given here weren't tested themselves, and neither they nor the methods' agreement should be read as a forecast of whether or where a film grows. Each surface is one small, ideal patch, which is taken to stay as it is. A rate is that of the most reactive site that was found, however scarce, so a face with few such sites can seem as reactive as one with many. Steps, grain boundaries, dirt, later reactions, the precursor's decomposition in the gas and the growth of nuclei are left out, so a ratio of first steps' rates isn't a film's selectivity. This method's transition states missed our check against measurements: r²SCAN+rVV10 put 18 of 19, mostly of small molecules on silicon and metals, lower against the gas than experiments do, and was off by 0.38 eV on average (76% of their mean size, or 3.7 decades in a rate at 250 °C), and rev-vdW-DF2 by 0.30 eV (59%). A second check judged r²SCAN+rVV10's mean errors by pass marks that we fixed beforehand. Its measurements are mostly of small molecules, and its desorptions mostly of weakly bound ones, near 200 K. The 55 free-energy barriers to desorption from metals were 22% off, mostly too high, which passes, but is no better than guessing one value for all (rev-vdW-DF2 was 30% off, mostly too low, and misses). Without Au and Ag r²SCAN+rVV10's error is 32%, which would miss. The 31 on bare oxides and graphite were 18% off, which passes (rev-vdW-DF2 was 29% off, and misses). The 20 prefactors of desorption were 1.5 decades off, mostly too high, which only just passes, but is no better than guessing one value for all. The 16 free-energy barriers to a first reaction on metals were 26% off, mostly too low, which misses (rev-vdW-DF2 was 26% off, mostly too low, and misses). The 14 free-energy barriers to a layer's decomposition on metals were 51% off, mostly too high, which misses, and is no better than guessing one value for all (rev-vdW-DF2 was 50% off, and misses). The worst was four times too high, in a perfect layer that left its fragments no free site, and 3 more layers gave no value. The 10 chances that a precursor reacts at a collision were 4.2 decades off, too high in 8, which misses, and is no better than guessing one value for all (rev-vdW-DF2 was 4.0 decades off, too high in 8, and misses). About half of those references are our estimates from the dose that saturates a face, whereas the calculation is for its best site. The 12 chances that H₂ or CH₄ reacts at a collision with a metal were 1.6 decades off, too high in 12, which passes (rev-vdW-DF2 was 1.0 decades off, too high in 10, and passes). The 43 full layers' densities were 27% off, which misses. On metals the outcome was right for 42 of 43 molecules that react on heating, and 18 of 27 that leave whole, which misses. Another 5 of its slowest cases hadn't ended. No rate was checked for a precursor of Mo, Ru or Hf, on a native oxide, or for any precursor on a layer. The SiO₂ slab isn't in its lowest form. The values here count from the slab as it was prepared, unless they say otherwise.", "definitions": "Energies are electronic ones, in eV, with no zero-point term. A binding energy, a top and a reaction energy count from the surface and the molecule apart, and are negative where they lie lower. A reaction's top is its highest saddle, or what stands in for one, and its products may lie higher still. Its barrier is that top above the whole molecule's bound state, as it's given. No barrier was searched between that state and the gas or a path's start, so the desorption barrier is taken as the binding's size. A reaction's values are those of the site where its path was followed, and its product may lie lower at another. A table of the fastest reaction's rates takes each method's own fastest at each temperature. A star marks what is bound to the surface, and ·H a molecule or ligand that has taken up a hydrogen.", "rates": {"about": "Rates are by transition-state theory, from each named method's energies on r²SCAN+rVV10's structures, with a value for each temperature. The spread is the range of the methods' logarithms. rev-vdW-DF2 and optB88-vdW are close kin, so their agreement shows little. Gases are ideal, with their translation, rigid rotation, symmetry number and spin. Calculated vibrations are r²SCAN+rVV10's harmonic ones, of the whole molecule and of the surface's light atoms that it engages. A small imaginary one counts as real, and any under 50 cm⁻¹ is raised to that. Estimated vibrations come from a rule of ours, which turns a gas's rigid motions into soft vibrations and is fitted to calculated ones, so their prefactors are only typical ones. On 919 calculated states, most of them outside that fit, it misses the free energy's thermal part by 12% on average (about 13-fold in a rate at 280 °C), and by far more with bulky ligands, so it's shifted to match a like calculated state where there is one. Every site is taken to cover 0.2 nm², to match the calculated one, to ignore its neighbours and to trap each molecule that strikes it while it's empty. Desorption follows from that by detailed balance. “At once” marks a constant over kT/h, about 10¹³ s⁻¹, where this theory fails and no spread is given. A reaction's rate is how fast an unreacted site is converted for good, if that were its only reaction. A product can fall back until its by-product leaves, or until a further step uses it up, which is assumed to take a second. Only the time that a site spends unreacted is counted, so a rate can exceed that step's. The rate includes the wait for a molecule, so it can't exceed the collisions, and methods that all reach that limit may still differ on the barrier. Tunnelling, other conformers and a weakly bound molecule's free gliding are left out, so the spread isn't the whole error. These are single steps on an ideal face, and not rates of growth.", "celsius": [150, 250, 350], "pressures_Pa": {"precursor": 10, "co-reactant": 100}}, "surfaces": {"oxidised Mo": {"is": "amorphous MoO₃ with 4.1 OH per nm² (a model of molybdenum's native oxide)", "note": "This is one patch of 1.5 nm² of one glass, whose sites differ from each other and from other patches'. It has a hollow about 5 Å deep. All of its Mo is Mo(VI), where a real native oxide has lower oxides and the metal beneath it, which can take or give electrons.", "slab's_band_edges_from_the_vacuum_eV": {"r²SCAN+rVV10": {"highest_filled": -8.36, "lowest_empty": -6.07}, "HSE06-D3(BJ)": {"highest_filled": -9.15, "lowest_empty": -5.84}}}, "SiO₂": {"is": "amorphous SiO₂ with 4.1 OH per nm²", "note": "This is one patch of 1.5 nm² of one glass, whose sites differ from each other and from other patches'. It has strained small rings, and hollows about 5 Å deep.", "slab's_band_edges_from_the_vacuum_eV": {"r²SCAN+rVV10": {"highest_filled": -8.15, "lowest_empty": -1.93}, "HSE06-D3(BJ)": {"highest_filled": -9.09, "lowest_empty": -1.75}}}}, "precursor_on_the_clean_surfaces": {"oxidised Mo": {"cell": "1.46 nm², 105 atoms before the gas, 1×1 k-points and 540 eV", "doubts": ["Some of these results are doubtful; see the notes after them."], "whole_molecule": {"held_by": "no bond or hydrogen bond, going by distances", "shortest_distances_Å": {"its O to the face's Mo": 2.93}, "bader_charge_of_the_bound_molecule_e": -0.01, "binding_energy_eV": {"r²SCAN+rVV10": -0.59, "rev-vdW-DF2": -0.35, "optB88-vdW": -0.54, "HSE06-D3(BJ)": -0.42, "ωB97M-V": -0.53, "spread": "0.24 eV (41%)"}, "vibrations": "calculated", "desorption": {"log10_prefactor_per_second_at_250_C": 15.6, "log10_rate_constant_per_second": {"r²SCAN+rVV10": [9.9, 11.0, 11.8], "rev-vdW-DF2": [12.7, "at once", "at once"], "optB88-vdW": [10.5, 11.5, 12.1], "HSE06-D3(BJ)": [11.9, 12.7, "at once"], "ωB97M-V": [10.7, 11.6, 12.3], "spread": [2.8, null, null]}}}, "fastest_reaction_by_r²SCAN+rVV10_at_250_C": {"equation": "RuO₄ → RuO₄, which only trades O with the face, and is left with no bond to it", "doubts": ["Some of these results are doubtful; see the notes after them."], "sort": "scission of its Ru–O bond", "lengths_at_its_top_Å": {"Ru–O, parting": 1.95, "Ru–O, forming": 1.92, "O–Mo, forming": 1.92}, "bader_charge_of_the_gas's_atoms_at_its_end_e": -0.1, "barrier_eV": {"r²SCAN+rVV10": 1.11, "rev-vdW-DF2": 0.97, "optB88-vdW": 1.09, "HSE06-D3(BJ)": 1.4, "ωB97M-V": 1.45, "spread": "0.48 eV (43%)"}, "top_eV": {"r²SCAN+rVV10": 0.52, "rev-vdW-DF2": 0.62, "optB88-vdW": 0.54, "HSE06-D3(BJ)": 0.98, "ωB97M-V": 0.92, "spread": "0.46 eV (88%)"}, "reaction_energy_eV": {"r²SCAN+rVV10": -0.59, "rev-vdW-DF2": -0.35, "optB88-vdW": -0.54, "HSE06-D3(BJ)": -0.41, "ωB97M-V": -0.52, "spread": "0.24 eV (41%)"}, "vibrations": "calculated and estimated", "log10_prefactor_per_second_at_250_C": 13.2, "notes_on_the_results": {"doubts": ["A constrained structure stands in for its transition state, so its rate is rough. By r²SCAN+rVV10 at 250 °C its product mostly falls back, so its rate rests on the assumed further step, and would be higher if that is quicker.", "Its product is a neutral RuO₄ with no bond to the face, which could desorb. That wasn't calculated, so its rate isn't that of anything's staying, and leaves out any escape before that product falls back."]}}, "other_reactions": [{"equation": "O–H* + RuO₄ → O–RuO₃(OH)*", "doubts": ["Some of these results are doubtful; see the notes after them."], "r²SCAN+rVV10": {"top_eV": 0.3, "reaction_energy_eV": 0.32}, "notes_on_the_results": {"doubts": ["Its top is a constrained structure, and no saddle.", "At 250 °C its product mostly falls back."]}}, {"equation": "O–H* + RuO₄ → O* and (RuO₄·H)*", "doubts": ["Some of these results are doubtful; see the notes after them."], "r²SCAN+rVV10": {"top_eV": 0.53, "reaction_energy_eV": 0.45}, "notes_on_the_results": {"doubts": ["At 250 °C its product mostly falls back.", "Another proposed path, which might be lower, came to nothing in DFT."]}}], "notes_on_the_results": {"doubts": ["D3's coefficients for Mo switch near these structures, by a step of about 0.17 eV for each such atom, so HSE06-D3(BJ)'s values are less sure."]}}, "SiO₂": {"cell": "1.45 nm², 101 atoms before the gas, 1×1 k-points and 540 eV", "whole_molecule": {"held_by": "no bond or hydrogen bond, going by distances", "shortest_distances_Å": {"its Ru to the face's O": 3.24}, "bader_charge_of_the_bound_molecule_e": -0.02, "binding_energy_eV": {"r²SCAN+rVV10": -0.64, "rev-vdW-DF2": -0.49, "optB88-vdW": -0.7, "HSE06-D3(BJ)": -0.7, "ωB97M-V": -0.62, "spread": "0.21 eV (33%)"}, "vibrations": "calculated", "desorption": {"log10_prefactor_per_second_at_250_C": 15.2, "log10_rate_constant_per_second": {"r²SCAN+rVV10": [8.9, 10.1, 10.9], "rev-vdW-DF2": [10.6, 11.5, 12.1], "optB88-vdW": [8.2, 9.5, 10.4], "HSE06-D3(BJ)": [8.2, 9.6, 10.5], "ωB97M-V": [9.1, 10.3, 11.1], "spread": [2.4, 2.0, 1.7]}}}, "fastest_reaction_by_r²SCAN+rVV10_at_250_C": {"equation": "O–H* + RuO₄ → O–RuO₃(OH)*", "doubts": ["Some of these results are doubtful; see the notes after them."], "sort": "addition of the face's O–H to its oxo ligand", "lengths_at_its_top_Å": {"O–H, parting": 1.39, "H–O, forming": 1.07, "Ru–O, forming": 2.22}, "bader_charge_of_the_gas's_atoms_at_its_end_e": -0.1, "barrier_eV": {"r²SCAN+rVV10": 1.28, "rev-vdW-DF2": 1.2, "optB88-vdW": 1.24, "HSE06-D3(BJ)": 1.5, "ωB97M-V": 1.59, "spread": "0.39 eV (30%)"}, "top_eV": {"r²SCAN+rVV10": 0.64, "rev-vdW-DF2": 0.71, "optB88-vdW": 0.53, "HSE06-D3(BJ)": 0.81, "ωB97M-V": 0.97, "spread": "0.44 eV (69%)"}, "reaction_energy_eV": {"r²SCAN+rVV10": 0.51, "rev-vdW-DF2": 0.62, "optB88-vdW": 0.41, "HSE06-D3(BJ)": 0.64, "ωB97M-V": 0.67, "spread": "0.26 eV (51%)"}, "vibrations": "calculated", "log10_prefactor_per_second_at_250_C": 11.0, "notes_on_the_results": {"doubts": ["By r²SCAN+rVV10 at 250 °C its product mostly falls back, so its rate rests on the assumed further step, and would be higher if that is quicker."]}}}}, "co_reactant_on_the_clean_surface": {"oxidised Mo": {"cell": "1.46 nm², 105 atoms before the gas, 1×1 k-points and 540 eV", "doubts": ["Some of these results are doubtful; see the notes after them."], "whole_molecule": {"held_by": "no bond or hydrogen bond, going by distances", "shortest_distances_Å": {"its H to the face's H": 2.06}, "bader_charge_of_the_bound_molecule_e": 0.01, "binding_energy_eV": {"r²SCAN+rVV10": -0.12, "rev-vdW-DF2": -0.12, "optB88-vdW": -0.14, "HSE06-D3(BJ)": -0.16, "ωB97M-V": -0.12, "spread": "0.04 eV (33%)"}, "vibrations": "calculated", "desorption": {"log10_rate_constant_per_second": {"r²SCAN+rVV10": ["at once", "at once", "at once"], "rev-vdW-DF2": ["at once", "at once", "at once"], "optB88-vdW": [12.8, 12.9, 13.0], "HSE06-D3(BJ)": [12.6, 12.7, 12.8], "ωB97M-V": ["at once", "at once", 13.1]}}}, "fastest_reaction_by_r²SCAN+rVV10_at_250_C": {"equation": "OH* + H₂ → H* + H₂O", "doubts": ["Its top is the highest structure on the lowest way through all that DFT's search calculated, and may be no true saddle.", "Some of these results are doubtful; see the notes after them."], "sort": "condensation of its H–H with the face's O–H group", "lengths_at_its_top_Å": {"H–H, parting": 1.04, "H–O, forming": 1.22, "Mo–H, forming": 2.0}, "barrier_eV": {"r²SCAN+rVV10": 1.15, "rev-vdW-DF2": 1.14, "optB88-vdW": 1.17, "HSE06-D3(BJ)": 1.1, "ωB97M-V": 1.41, "spread": "0.31 eV (27%)"}, "top_eV": {"r²SCAN+rVV10": 1.03, "rev-vdW-DF2": 1.02, "optB88-vdW": 1.03, "HSE06-D3(BJ)": 0.94, "ωB97M-V": 1.29, "spread": "0.35 eV (34%)"}, "reaction_energy_with_the_by_product_in_the_gas_eV": {"r²SCAN+rVV10": 1.98, "rev-vdW-DF2": 1.87, "optB88-vdW": 1.92, "HSE06-D3(BJ)": 1.58, "ωB97M-V": 1.69, "spread": "0.40 eV (20%)"}, "desorption_barrier_of_the_by_product_eV": {"r²SCAN+rVV10": 1.81, "rev-vdW-DF2": 1.64, "optB88-vdW": 1.67, "HSE06-D3(BJ)": 1.67, "ωB97M-V": 1.6, "spread": "0.21 eV (12%)"}, "vibrations": "calculated", "log10_prefactor_per_second_at_250_C": 10.7, "notes_on_the_results": {"doubts": ["An approximate top stands in for its transition state, so its rate is rough."]}}, "log10_rate_of_the_fastest_reaction_per_site_per_second": {"rev-vdW-DF2": [-14.7, -11.6, -8.6], "optB88-vdW": [-15.0, -12.1, -9.0], "HSE06-D3(BJ)": [-11.1, -8.8, -6.3], "ωB97M-V": [-13.1, -10.0, -7.5]}, "other_reactions": [{"equation": "H₂ → H* + H*", "doubts": ["Some of these results are doubtful; see the notes after them."], "r²SCAN+rVV10": {"top_eV": 1.52, "reaction_energy_eV": 1.02}, "notes_on_the_results": {"doubts": ["At 250 °C its product mostly falls back.", "Its reaction energy is that of a lower form of the product, to which no way was calculated."]}}], "notes_on_the_results": {"doubts": ["D3's coefficients for Mo switch near these structures, by a step of about 0.18 eV for each such atom, so HSE06-D3(BJ)'s values are less sure."]}}}, "comparison": {"about": "These are calculated steps on ideal slabs, and no forecast of whether or where a film grows, even where the methods agree. A rule that we built on such steps called 22 of 50 published cases of selective deposition rightly (44%), where always saying “no selectivity” gets 25. What follows comes from the same states as the rates above. The precursor's uptake is how often an empty site gains it for at least a second. Where the bound molecule stays that long, every collision is assumed to count, less any that a calculated saddle before that state turns back. Otherwise it's the collisions times the chance of its likeliest reaction that leaves its central atom there. It has a range where a product can fall back or carry that atom off, or where the whole molecule, if it ignored its neighbours, would fill most sites but leaves within a second, as the further step that uses that state up takes a second or no time. Where r²SCAN+rVV10 has a by-product leave within that second, its calculated exit is the further step, and gives no range.", "log10_of_the_precursor's_uptake_on_oxidised Mo_over_that_on_SiO₂": {"r²SCAN+rVV10": ["-9.5 to 15.6", "-9.8 to 15.2", "-10.1 to 15.0"], "rev-vdW-DF2": ["-10.6 to 14.8", "-10.8 to 14.6", "-10.9 to 14.5"], "optB88-vdW": ["-10.9 to 14.1", "-11.0 to 14.1", "-11.1 to 14.1"], "HSE06-D3(BJ)": ["-10.1 to 13.3", "-10.4 to 13.4", "-10.5 to 13.4"], "ωB97M-V": ["-8.2 to 12.5", "-8.8 to 12.7", "-9.3 to 12.9"], "spread": [3.1, 2.5, 2.1]}, "at_250_C": "By r²SCAN+rVV10, on oxidised Mo the precursor is taken up by reacting (O–H* + RuO₄ → O–RuO₃(OH)*), at under 10^-10 s⁻¹, or at very roughly 10^-3 s⁻¹ if that product, which can fall back, is used up at once. On oxidised Mo the top is no saddle, so the rate is rough. On SiO₂ the precursor is taken up by reacting (O–H* + RuO₄ → O–RuO₃(OH)*), at under 10^-10 s⁻¹, or at about 10^-6 s⁻¹ if that product, which can fall back, is used up at once. Its calculated uptake is left undecided between the two by all 5 methods. It's under 10^-4 s⁻¹ on both by rev-vdW-DF2, HSE06-D3(BJ) and ωB97M-V."}, "run_times": {"about": "Measured hours of all the calculations that this pair draws on, most of which other records share. A card is a GPU.", "programs": ["dft", "dft", "PET-MAD-S 1.6.0", "dft-python", "simple-dftd3 1.7"], "r²SCAN+rVV10": {"core_hours": 351.5}, "rev-vdW-DF2": {"core_hours": 12.2}, "optB88-vdW": {"core_hours": 7.95}, "HSE06-D3(BJ)": {"core_hours": 33.36, "card_hours": 0.11}, "ωB97M-V": {"core_hours": 117.34, "card_hours": 0.25}, "searches, and other runs": {"core_hours": 162.44, "card_hours": 0.14}}}